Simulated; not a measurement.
{"formula": "CrO2F2", "space_group": "P2_1/c", "property": "surface energy and band edges", "of": {"face": "(1 0 0)", "termination": "O, with O at 0.53 Å and Cr at 1.17 Å beneath it as cut"}, "method": {"name": "r²SCAN+rVV10 on a slab, with HSE06 for the band edges that are marked so", "program": "dft", "known_error": "In our tests on ten faces, ionisation energies were on average 0.4 eV off in HSE06 and 0.8 in r²SCAN, and up to 1.1 and 1.7 too low (MgO), and seven faces' affinities 0.3 and 0.4 eV off on average, and up to 0.9 and 1.2; the surface energy is untested."}, "notes": ["Layers, chains or molecules can stay where the learned potential left them, with forces under the limit, so the outer atoms' moves are unsure.", "The cut breaks no bond between nearest neighbours.", "The slab is bare and stoichiometric. A learned potential (PET-OMat) chose its cut and starting positions, from which r²SCAN+rVV10 relaxed it, with its middle held. A reconstruction may have been missed.", "The remaining notes are on the crystal's structure and ground state.", "In a chromate or an alkali metal's vanadate, the gap in r²SCAN+rVV10 can be too wide, as four were by 15 to 23% in our tests."], "caution": "The crystal's structure or ground state is in some doubt; see the notes after the results.", "structure": {"cell": {"a": 5.717, "b": 4.853, "c": 8.823, "beta": 93.06}, "sites": [["Cr", "4e", 0.1924, 0.0574, 0.3749], ["O", "4e", 0.305, 0.1755, 0.9409], ["O", "4e", 0.3969, 0.6126, 0.8134], ["F", "4e", 0.0457, 0.1759, 0.2056], ["F", "4e", 0.1527, 0.6398, 0.0474]], "relaxed_in": "r²SCAN+rVV10", "starting_structure": "a measured one from the Crystallography Open Database", "slab": {"atoms": 60, "thickness_A": 17.1, "surface_cell": {"a": 4.85, "b": 8.82, "gamma": 90.0}}}, "values": {"surface_energy_J_per_m2": 0.14, "cleavage_energy_meV_per_A2": 17.6, "ionisation_energy_eV": 9.15, "electron_affinity_eV": 6.28, "ionisation_energy_hse06_eV": 9.98, "electron_affinity_hse06_eV": 5.77, "gap_at_face_eV": 2.87, "tensile_surface_stress_averaged_over_directions_N_per_m": 0.1, "outer_atoms_move_out_from_slab_middle_A": {"O": 0.02}}, "ground_state": {"method": "r²SCAN+rVV10", "program": "dft", "energy_above_hull_meV_per_atom": 115, "magnetic_order": "none"}, "notes_on_the_results": {"notes": ["Another cut of this face gives 0.14 J/m².", "The remaining notes are on the crystal's structure and ground state.", "Started from a learned potential's guess instead, DFT relaxes the crystal into another form, with space group P2_1/c and 13.88 Å³ per atom, which is 10 meV per atom lower, and which the energy above the hull doesn't count."]}, "run_times": {"this_property": ["The learned potential PET-OMat, first guess at the structure, which DFT may not use (20 atoms): 15 s on 4 vCPUs (Intel Xeon).", "The learned potential PET-OMat, screening and relaxations of candidate slabs, 4 runs: from 3.0 min (at most 128 atoms, 1 face) to 15 min (at most 128 atoms, 14 faces) on 16 vCPUs (AMD EPYC), summing to 32 min.", "r²SCAN+rVV10 relaxation in a fixed cell, 10 runs (cell with vacuum): from 21 s (40 atoms, 8 k-points, 5 steps) to 66 s (100 atoms, 8 k-points, 6 steps) on 16 vCPUs (AMD EPYC), summing to 6.3 min.", "r²SCAN+rVV10 single point, 14 runs: from 6 s (20 atoms, 75 k-points) to 39 s (100 atoms, 10 k-points, cell with vacuum) on 16 vCPUs (AMD EPYC), summing to 4.3 min.", "r²SCAN+rVV10 single point, 4 runs: from 10 s (20 atoms, 60 k-points) to 23 s (40 atoms, 6 k-points, cell with vacuum) on 4 vCPUs (AMD EPYC), summing to 64 s.", "r²SCAN+rVV10 single point with band energies, 5 runs (cell with vacuum): from 32 s (60 atoms, 15 k-points, bands at 22 k-points) to 79 s (100 atoms, 10 k-points, bands at 22 k-points) on 16 vCPUs (AMD EPYC), summing to 4.2 min.", "r²SCAN+rVV10 single point with band energies, 2 runs (20 atoms, bands at 1 k-point): 10 s (32 k-points) and 12 s (48 k-points) on 4 vCPUs (AMD EPYC).", "HSE06 single point with band energies (20 atoms, 48 k-points, bands at 3 k-points): 26 s on 16 vCPUs (AMD EPYC).", "HSE06 single point, 5 runs (cell with vacuum): from 35 s (40 atoms, 6 k-points) to 1.9 min (60 atoms, 6 k-points) on 16 vCPUs (AMD EPYC), summing to 4.4 min.", "Together these used 14 vCPU-hours.", "These runs were for 5 cuts of its faces together."]}}